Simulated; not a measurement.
{"formula": "DyGa", "space_group": "Cmcm", "property": "electric field gradients and quadrupole couplings", "method": {"name": "r²SCAN", "program": "our DFT code", "known_error": "In our tests on 74 crystals, none a known magnet or with a U, 83 quadrupole couplings lay typically 10% from the measured ones, but small ones can be far off, and in four salts with nearly degenerate d orbitals Fe's Mössbauer splittings were mostly 1.6 to 3 times too large."}, "notes": ["The gradients are for atoms at rest. Vzz is the tensor's principal value of largest size. A coupling is the size of eQVzz/h, for the isotope's tabulated quadrupole moment Q (Stone, IAEA, INDC(NDS)-0833, 2021).", "The gradients are those of the magnetic state, whose order, uneven filling of the orbitals or slight distortion can give a site a gradient or an asymmetry that the structure's symmetry forbids. Where it makes a site's atoms differ, the largest is given. An NQR line leaves out the hyperfine field of that order, which would split it.", "In our tests on five metals of lanthanides with 4f in the core, each relaxed in both codes, our DFT code's and VASP's gradients at atoms other than the lanthanide and Pt differed by up to a quarter, and small ones and their asymmetries by more.", "Any hyperfine field from the 4f moments of Dy is left out.", "The remaining notes are on the crystal's structure and ground state.", "Dy is calculated as trivalent, with its 4f electrons held in the core, so their moment and levels are left out. Its PAW file is pslibrary's, regenerated with an added f projector that was set by agreement with VASP."], "caution": "Some of these results are doubtful; see the notes after them.", "values": {"sites": {"Dy": {"Vzz_1e21_V_per_m2": null}, "Ga": {"Vzz_1e21_V_per_m2": 3.38, "asymmetry": 0.94, "Vzz_axis": "along c", "isotope": "69Ga", "quadrupole_coupling_size_MHz": 14.0, "highest_NQR_line_MHz": 7.95}}}, "structure": {"cell": {"a": 4.311, "b": 10.823, "c": 4.051}, "sites": [["Dy", "4c", 0, 0.1391, 0.25], ["Ga", "4c", 0, 0.4254, 0.25]], "relaxed_in": "r²SCAN", "starting_structure": "a measured one from the Crystallography Open Database"}, "ground_state": {"method": "r²SCAN", "program": "our DFT code", "energy_above_hull_meV_per_atom": 0, "magnetic_order_without_4f_moments": "ferromagnetic"}, "notes_on_the_results": {"notes": ["In 10²¹ V/m², Vzz comes out as +3.75 (asymmetry 0.28) at Dy. That isn't given as a value, since the 4f electrons are frozen as a round shell, which leaves out their own gradient.", "By Löwdin's projections, Ga's p orbital along the axis of Vzz holds 0.74 electrons, and the two across it 0.91 each on average. These counts move charge from anions to cations, so they compare only between sites with like neighbours, and to about 0.03 electron. In our tests an imbalance of under 0.2 electron followed the gradient poorly.", "Where the asymmetry is near 1, Vzz's sign and axis say little.", "The remaining notes are on the crystal's structure and ground state.", "DFT often gives a metal weak moments, outside its 4f shells, that the real one lacks, so this one's may not be real."]}, "run_times": {"this_property": ["Our DFT code, r²SCAN single point with electric field gradients, 2 runs (4 atoms, spin-polarised): 34 s (4,000 k-points) and 98 s (10,880 k-points) on 16 vCPUs (AMD EPYC).", "Our DFT code, r²SCAN single point (4 atoms, 2,160 k-points, spin-polarised): 36 s on 16 vCPUs (AMD EPYC).", "Together these used 45 vCPU-minutes."]}}